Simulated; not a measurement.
{"formula": "SrSnOTe", "space_group": "Pbcm", "property": "effective masses", "method": {"name": "r²SCAN+rVV10 without spin–orbit coupling or phonons, as the bare bands' conductivity masses, averaged over each edge's carriers at 300 K", "program": "The DFT code and BoltzTraP2 26.3.1", "known_error": "In our tests against HSE06 with spin–orbit coupling, r²SCAN's mean masses were 8% off for the electrons of 12 semiconductors and 13% off for the holes of nine, which were mostly too light."}, "notes": ["A carrier's mass is the harmonic mean over directions.", "The distance to the next band is the least at one k-point, among the states within 0.1 eV of the edge.", "Spin–orbit coupling on its heavy atoms can change the masses markedly.", "The remaining notes are on the crystal's structure and ground state.", "The gap in r²SCAN+rVV10 is typically 20 to 30% too narrow, by our tests.", "With spin–orbit coupling a gap in r²SCAN+rVV10 is usually too narrow, so it needn't be nearer the real one than the gap without."], "structure": {"cell": {"a": 8.793, "b": 8.206, "c": 6.114}, "sites": [["Sr", "4d", 0.1911, 0.0472, 0.25], ["Sn", "4d", 0.4364, 0.387, 0.25], ["O", "4c", 0.3328, 0.25, 0], ["Te", "4d", 0.1807, 0.6041, 0.25]], "relaxed_in": "r²SCAN+rVV10", "starting_structure": "a calculated one from the Open Quantum Materials Database"}, "values": {"electron_mass_mₑ": 0.5, "electron_masses_by_direction_mₑ": {"along c": 0.27, "along b": 0.81, "along a": 1.0}, "electron_density_of_states_mass_mₑ": 0.59, "effective_density_of_conduction_states_at_300_K_per_cm3": 1.1e+19, "conduction_bottom_at": "Γ", "distance_to_the_next_conduction_band_eV": 0.67, "hole_mass_mₑ": 2.2, "hole_masses_by_direction_mₑ": {"along b": 1.8, "along c": 1.8, "along a": 4.4}, "hole_density_of_states_mass_mₑ": 3.5, "effective_density_of_valence_states_at_300_K_per_cm3": 1.6e+20, "valence_top_at": "Γ", "distance_to_the_next_valence_band_eV": 0.0}, "ground_state": {"method": "r²SCAN+rVV10", "program": "dft", "energy_above_hull_meV_per_atom": 131, "magnetic_order": "none"}, "run_times": {"this_property": ["r²SCAN+rVV10 single point with band energies, 6 runs (16 atoms, 24 k-points): from 11 s (bands at 30 k-points) to 1.7 min (bands at 320 k-points) on 16 vCPUs (Intel Xeon), summing to 5.0 min.", "BoltzTraP2, band interpolation and Boltzmann transport (16 atoms, 7 bands, 682 irreducible k-points): 10 s on 4 vCPUs (AMD EPYC).", "Together these used 81 vCPU-minutes."]}}